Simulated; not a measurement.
{"formula": "C10H12N4O5", "space_group": "P-1", "property": "effective masses", "method": {"name": "r²SCAN+rVV10 without spin–orbit coupling or phonons, as the bare bands' conductivity masses, averaged over each edge's carriers at 300 K", "program": "The DFT code and BoltzTraP2 26.3.1"}, "notes": ["A carrier's mass is the harmonic mean over directions.", "The distance to the next band is the least at one k-point, among the states within 0.1 eV of the edge.", "Coordinates of k are in the reciprocal axes of the conventional cell.", "The remaining notes are on the crystal's structure and ground state.", "In a crystal of molecules, the gap in r²SCAN+rVV10 was typically 35 to 45% narrower than by G₀W₀ in our tests."], "structure": {"cell": {"a": 7.131, "b": 8.728, "c": 9.603, "alpha": 113.54, "beta": 103.16, "gamma": 91.91}, "sites": [["C", "2i", 0.017, 0.2731, 0.424], ["C", "2i", 0.0163, 0.7838, 0.7351], ["C", "2i", 0.2021, 0.471, 0.8697], ["C", "2i", 0.2181, 0.9427, 0.6878], ["C", "2i", 0.246, 0.8697, 0.2054], ["C", "2i", 0.336, 0.2419, 0.7643], ["C", "2i", 0.3557, 0.5157, 0.8253], ["C", "2i", 0.3831, 0.0653, 0.7079], ["C", "2i", 0.4031, 0.1279, 0.2072], ["C", "2i", 0.4282, 0.9447, 0.1806], ["H", "2i", 0.0517, 0.2557, 0.1934], ["H", "2i", 0.1164, 0.3771, 0.5186], ["H", "2i", 0.0852, 0.2354, 0.8562], ["H", "2i", 0.1004, 0.5459, 0.9242], ["H", "2i", 0.135, 0.8171, 0.444], ["H", "2i", 0.2184, 0.9983, 0.9225], ["H", "2i", 0.3568, 0.4275, 0.3565], ["H", "2i", 0.3665, 0.6132, 0.4755], ["H", "2i", 0.4172, 0.6344, 0.8334], ["H", "2i", 0.409, 0.0302, 0.5918], ["H", "2i", 0.4309, 0.8755, 0.0584], ["H", "2i", 0.448, 0.6279, 0.2889], ["O", "2i", 0.0948, 0.8239, 0.0931], ["O", "2i", 0.2616, 0.8636, 0.3355], ["O", "2i", 0.3042, 0.5334, 0.3677], ["O", "2i", 0.3227, 0.1531, 0.0889], ["O", "2i", 0.4615, 0.2405, 0.3452], ["N", "2i", 0.1091, 0.8284, 0.5498], ["N", "2i", 0.1631, 0.9175, 0.8017], ["N", "2i", 0.193, 0.301, 0.8313], ["N", "2i", 0.4363, 0.3717, 0.7604]], "relaxed_in": "r²SCAN+rVV10", "starting_structure": "a measured one from the Crystallography Open Database"}, "values": {"electron_mass_mₑ": 6.9, "electron_masses_by_direction_mₑ": {"at 28° from [101]": 4.3, "at 22° from the normal to the ac plane": 6.6, "at 21° from [10−1]": 21}, "electron_density_of_states_mass_mₑ": 6.3, "effective_density_of_conduction_states_at_300_K_per_cm3": 4e+20, "conduction_bottom_at": "zone-boundary point k = (0.5, 0.5, −0.5)", "distance_to_the_next_conduction_band_eV": 0.0, "hole_mass_mₑ": 15, "hole_masses_by_direction_mₑ": {"at 3° from [1−10]": 6.4, "at 20° from c": 38, "at 10° from [111]": 47}, "hole_density_of_states_mass_mₑ": 18, "effective_density_of_valence_states_at_300_K_per_cm3": 1.9e+21, "valence_top_at": "zone-boundary point k = (0.5, 0, −0.5)", "distance_to_the_next_valence_band_eV": 0.0}, "ground_state": {"method": "r²SCAN+rVV10", "program": "dft", "energy_above_hull_meV_per_atom": 159, "magnetic_order": "none"}, "notes_on_the_results": {"notes": ["The remaining notes are on the crystal's structure and ground state.", "Its volume ends 5% smaller than in the measured structure from which it began. The calculation leaves out thermal and zero-point expansion."], "on_the_method": {"known_error": "We have no test on crystals of molecules or on bands as narrow as its electrons' and holes', whose masses depend strongly on the functional, and whose real carriers often hop as small polarons."}}, "run_times": {"this_property": ["r²SCAN+rVV10 single point with band energies, 6 runs (62 atoms, 24 k-points): from 15 s (bands at 58 k-points) to 41 s (bands at 299 k-points) on 16 vCPUs, summing to 2.6 min.", "BoltzTraP2, band interpolation and Boltzmann transport (62 atoms, 13 bands, 427 irreducible k-points): 9 s on 4 vCPUs (AMD EPYC).", "Together these used 42 vCPU-minutes."]}}